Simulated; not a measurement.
{"formula": "Li4Au2CdAl", "space_group": "P-4m2", "property": "orbital make-up of the electronic states", "method": {"name": "r²SCAN, with Löwdin's projections of the states", "program": "our DFT code", "known_error": "In our tests on 61 crystals, our DFT code and VASP agreed within 0.05 eV on a centre and 1 point on a share nine times in ten, but another choice of orbitals often changes a share by 10 to 60% of itself, and typically moves a centre by 0.1 eV, or by 0.3 for an early metal's d and 0.7 for a metal's p."}, "notes": ["Our DFT code projects the states on free atoms' orbitals, made orthogonal by Löwdin's method, and our own script averages over energy, so counts and shares are approximate.", "A shell's centre is the mean energy of the middle 80% of its filled states, over all its element's atoms, and its marks are the means around their 10% and 90% points. Its count includes its share of the bonds, so a formally empty shell has one too.", "In our tests against measurement (in arXiv:1505.05245 and arXiv:2007.11150), r²SCAN put the d states of Zn and Cd 1.6 to 3.2 eV too high.", "Energies are from the Fermi level, and states are counted down to −12 eV, or −17 for Cd 4d and Al 3p. A shell may have gaps between its marks, so its centre is a mean and needn't be a level. Weight in a distant band can pull a mark far out, and the centre too.", "Densities of states are of both spins, and are converged to about 5%, except beside narrow peaks and in dips. Those at the Fermi level are averaged over about 0.1 eV, so beside a steep edge they take in its tail.", "These states are calculated without spin–orbit coupling, which would split Au 5d."], "caution": "Some of these results are doubtful; see the notes after them.", "structure": {"cell": {"a": 4.413, "c": 6.464}, "sites": [["Li", "1a", 0, 0, 0], ["Li", "1c", 0.5, 0.5, 0.5], ["Li", "2g", 0, 0.5, 0.2568], ["Au", "2g", 0, 0.5, 0.7205], ["Cd", "1b", 0.5, 0.5, 0], ["Al", "1d", 0, 0, 0.5]], "relaxed_in": "r²SCAN", "starting_structure": "a calculated one from the Open Quantum Materials Database"}, "values": {"filled_shells": {"Au 5d": {"electrons_per_atom": 9.7, "centre_eV": -4.93, "lower_mark_eV": -5.6, "upper_mark_eV": -4.2}, "Cd 4d": {"electrons_per_atom": 10.0, "centre_eV": -9.09, "lower_mark_eV": -9.2, "upper_mark_eV": -8.9}, "Al 3p": {"electrons_per_atom": 2.9, "centre_eV": -2.67, "lower_mark_eV": -5.8, "upper_mark_eV": -0.4}}, "states_at_the_fermi_level_per_eV_per_atom": 0.3, "mean_states_per_eV_per_atom_in_ranges_from_the_fermi_level": {"−1.5 to 0 eV": 0.3, "−0.3 to 0 eV": 0.32, "0 to 0.3 eV": 0.29, "0 to 1.5 eV": 0.26}, "shares_at_the_fermi_level_percent": {"Al 3p": 31, "Au 5d": 6, "the rest": 63}, "states_at_the_fermi_level_per_eV_per_atom_of_its_element": {"Au 5d": 0.073, "Cd 4d": 0.005, "Al 3p": 0.73}}, "ground_state": {"method": "r²SCAN", "program": "our DFT code", "energy_above_hull_meV_per_atom": 0, "magnetic_order": "none"}, "notes_on_the_results": {"notes": ["Within 1.5 eV of the Fermi level the density of states, per eV and atom and averaged over about 0.1 eV, is highest (0.35) at −0.45 eV. Within 1.5 eV of the Fermi level it is lowest (0.20) at the upper end of that range.", "The rest of the states lies in shells that aren't named, such as most elements' outer s, or in no orbital, as between the atoms. At the Fermi level it is so large that the named shells are a poor description. Most metals' empty p shells aren't projected on, so their neighbours' counts and shares take in part of that weight."]}, "run_times": {"this_property": ["Our DFT code, r²SCAN single point with density of states (8 atoms, 384 k-points, 2,250-point k-mesh for the density of states): 29 s on 4 vCPUs (AMD EPYC)."]}}